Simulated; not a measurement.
{"formula": "Sr2Pd2Al", "space_group": "Fdd2", "property": "relaxed structure and formation energy", "method": {"name": "r²SCAN", "program": "dft", "known_error": "On alloys and other crystals with few anions or none in our tests, it missed measured formation enthalpies by 0.05 eV per atom and volumes by 1.5% on average."}, "notes": ["A learned potential took the relaxation's first steps, and DFT finished it. No distortion of lower symmetry was looked for, except any that an order of spins or orbitals brings, so the crystal may be unstable against one.", "The hull is built from a list of measured and predicted phases of these elements, in the same method. Most of those were relaxed by a learned potential and then loosely by DFT, which in a few left the potential's cell as it was.", "In our tests the cohesive energies of 22 transition metals missed by 0.4 eV per atom on average, and a compound carries its elements' errors in proportion.", "The states at the Fermi level are averaged over about 0.1 eV."], "structure": {"cell": {"a": 10.397, "b": 15.705, "c": 6.043}, "sites": [["Sr", "16b", 0.0819, 0.2008, 0], ["Pd", "16b", 0.0898, 0.1283, 0.4913], ["Al", "8a", 0, 0, 0.2783]], "relaxed_in": "r²SCAN", "before_relaxation": {"source": "a measured one from the Crystallography Open Database", "space_group": "Fdd2", "cell": {"a": 10.415, "b": 15.582, "c": 6.044}, "sites": [["Sr", "16b", 0.0824, 0.2006, 0], ["Pd", "16b", 0.0887, 0.1277, 0.4934], ["Al", "8a", 0, 0, 0.2734]]}}, "values": {"formation_energy_eV_per_atom": -0.687, "energy_above_hull_meV_per_atom": 0, "cohesive_energy_eV_per_atom": 3.76, "band_gap_eV": 0.0, "states_at_fermi_level_per_eV_per_atom": 0.54, "unenhanced_sommerfeld_coefficient_mJ_per_K2_per_mol_of_atoms": 1.26, "density_g_per_cm3": 5.59, "volume_Å3_per_atom": 24.67, "magnetic_order": "none", "dimensions_of_bonding": 3, "is_polar": true, "nearest_neighbours_Å": {"Pd–Al": 2.54, "Sr–Pd": 3.16}, "neighbours": {"Sr": "6 Pd at 3.16 to 3.34 Å, 4 Al at 3.43 to 3.72 Å and 5 Sr (2 at 3.80, 1 at 3.82 and 2 at 3.83 Å)", "Pd": "2 Al at 2.54 and 2.57 Å (151° apart), 2 Pd at 3.01 Å and 6 Sr at 3.16 to 3.34 Å", "Al": "4 Pd (2 at 2.54 and 2 at 2.57 Å) and 8 Sr at 3.43 to 3.72 Å [icosahedron]"}, "lowest_mixture_of_other_formulas": [{"formula": "Sr3Pd4Al2", "space_group": "C2/m", "share_of_atoms": 0.654, "formation_energy_eV_per_atom": -0.731, "structure_is_from": "Alexandria"}, {"formula": "Sr7Pd3", "space_group": "Pnma", "share_of_atoms": 0.182, "formation_energy_eV_per_atom": -0.425, "structure_is_by_analogy": true}, {"formula": "SrPdAl", "space_group": "Pbcm", "share_of_atoms": 0.164, "formation_energy_eV_per_atom": -0.667, "structure_is_by_analogy": true}], "energy_above_that_mixture_meV_per_atom": -23}, "measured": ["Measured at 293 K: a = 10.415 Å, b = 15.582 Å and c = 6.044 Å (Stegemann et al., Journal of Solid State Chemistry, 2016; COD 1561386). The relaxed volume is 0.6% larger. In the measured cell, the relaxed fractional coordinates put every atom within 0.03 Å of its measured place.", "Measured: volume 24.52 Å³/atom (293 K, diffraction)."], "notes_on_the_results": {"notes": ["The formation energy is relative to fcc Sr (ferromagnetic in r²SCAN, unlike the real metal; the moments lower it by about 8 meV per atom), fcc Pd (ferromagnetic in r²SCAN, unlike the real metal; the moments lower it by about 10 meV per atom) and fcc Al.", "Another structure of this formula, one built by analogy with a form of Sr₂Pd₂In, in space group C2/c, lies 5 meV per atom below the crystal, which counts as a tie, and has nearly the same volume.", "The relaxed crystal is itself among the listed phases, and the Materials Project or the COD lists a sample in its space group.", "No lower state came from starting with parallel spins."]}, "run_times": {"relaxation_and_ground_state": ["r²SCAN single point, 5 runs (10 atoms): from 16 s (135 k-points, light settings) to 66 s (135 k-points, spin-polarised, light settings) on 4 vCPUs (AMD EPYC), summing to 3.3 min.", "r²SCAN relaxation (10 atoms, 144 k-points, 5 steps): 18 s on 16 vCPUs (AMD EPYC).", "r²SCAN single point with band energies (10 atoms, 192 k-points, bands at 198 k-points): 22 s on 16 vCPUs (AMD EPYC).", "Together these used 24 vCPU-minutes."]}}